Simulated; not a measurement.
{"formula": "Ho2CdS4", "space_group": "Fd-3m", "property": "band gap under pressure", "method": {"name": "r²SCAN+rVV10, from cells of slightly less and more volume with the shape and atoms relaxed, at 0 K", "program": "our DFT code", "known_error": "In our tests of r²SCAN on nine mostly stiff crystals without moments, the gap's dE/d ln V was on average 1.0 eV from the measured one and its dE/dP 7 meV per GPa, though a soft crystal's error per GPa can be many times that; none of those tests used our PAW files with 4f in the core."}, "notes": ["With 4f held in the core, the band edges are those of the other electrons, and the real crystal may have a 4f level between them.", "The remaining notes are on the crystal's structure and ground state.", "Ho is calculated as trivalent, with its 4f electrons held in the core, so their moment and levels are left out. Its PAW file is pslibrary's, regenerated with an added f projector that was set by agreement with VASP.", "The gap in r²SCAN+rVV10 is typically 20 to 30% too narrow, by our tests."], "structure": {"origin_choice": 2, "cell": {"a": 11.147}, "sites": [["Ho", "16c", 0, 0, 0], ["Cd", "8b", 0.375, 0.375, 0.375], ["S", "32e", 0.243, 0.243, 0.243]], "relaxed_in": "r²SCAN+rVV10", "starting_structure": "a calculated one from the Materials Project"}, "values": {"gap_slope_with_pressure_meV_per_GPa": -15.1, "gap_slope_with_log_volume_eV": 1.1, "least_direct_gap_slope_with_log_volume_eV": 1.1, "hydrostatic_bulk_modulus_GPa": 72.6}, "ground_state": {"method": "r²SCAN+rVV10", "program": "our DFT code", "energy_above_hull_meV_per_atom": 4, "band_gap_eV": 1.5, "magnetic_order_without_4f_moments": "none"}, "notes_on_the_results": {"notes": ["With 2% less and more volume (steps of 0.02 in ln V), and the shape and atoms relaxed, the pressure changes by +1.52 and −1.39 GPa, which is a bulk modulus of 72.6 GPa.", "The r²SCAN+rVV10 gap changes by −25 meV when squeezed and by +19 meV when stretched, so dE/d ln V is 1.10 eV and dE/dP is −15.1 meV per GPa.", "The gap stays direct, so the least direct gap has nearly the same slope."]}, "run_times": {"this_property": ["Our DFT code, r²SCAN+rVV10 relaxation in a fixed cell, 3 runs (14 atoms, 5×5×5 k-mesh): from 6 s (1 step) to 15 s (3 steps) on 16 vCPUs (AMD EPYC), summing to 36 s.", "Our DFT code, r²SCAN+rVV10 single point with band energies, 3 runs (14 atoms, 3×3×3 k-mesh, bands at 8 k-points): 9 s each on 4 vCPUs (AMD EPYC), summing to 27 s.", "Together these used 11 vCPU-minutes."]}}